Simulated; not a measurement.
{"property": "binding energies and charge levels of a defect pair", "host": "monoclinic HfO₂", "formula": "HfO2", "space_group": "P2_1/c", "defect": "Mg on a site of Hf next to Y on a site of Hf", "symbol": "Mg_Hf–Y_Hf", "method": "The defects' values and the gaps are calculated by DFT, and not measured. The main ones are the hybrid HSE06's, with PBE0's and r²SCAN's beside them where those were obtained. The program is the DFT code, a plane-wave PAW code, at 420 eV, with one mean-value k-point in each supercell. In every functional the cell is held at r²SCAN's lattice, and the host's sites and the distances between them are r²SCAN's. At each charge r²SCAN relaxed many starts in the small cell (sites, bonds made or broken, spins and random moves), and the best of those in the main cell. HSE06 then relaxed the best few at the charges that might be stable, with further starts where a carrier might settle on one atom. PBE0, whose gap is wider, relaxed HSE06's lowest states again. Charged cells have Kumagai and Oba's correction (Phys. Rev. B 89, 195205), by our own code, with the static permittivity. Band edges are the perfect crystal's in the same functional, a hybrid's from a coarse mesh plus r²SCAN's change to a fine one, and they aren't shifted to the measured gap. As a check of the size, r²SCAN's lowest structures were relaxed again in the large cell. There is no spin–orbit coupling, dispersion term or vibrational energy. Each run's spin is collinear and fixed. Open shells with no net spin were tried only on dangling bonds in a covalent crystal, or where some moments had turned over by themselves. Holes on separate anions were mostly tried only with parallel spins, so their net spin is undecided.", "known_error": "Against 60 measured levels of pairs, most of them in Si and none a deep one in an oxide, this method's HSE06 missed by 0.09 eV on average and by at most 0.42, so close levels or spins may be in the wrong order, and 14 of the 60 came out metastable or at or beyond a band's edge. Against 18 measured binding energies HSE06 missed by 0.21 eV on average and by at most 0.74, nearly always binding too strongly. Other functionals' values weren't checked against measurements. Levels in wide-gap oxides and nitrides are probably less sure, since they move with the share of exact exchange. The large cell moved about 95% of r²SCAN's levels and bindings by 0.09 eV or less, though it tends to move a layered host's further. Searching 61 defects again, with three times the random moves, found a lower state in HSE06 for 5 of them, by 0.2 to 0.5 eV, and at 7 of 183 stable charges.", "definitions": "The two parts are nearest neighbours of their kinds of site, and an interstitial lies beside its partner or on an atom beside it. A binding energy is the separate parts' energy less the pair's, so it's positive where they attract. At a fixed charge the parts share it in the cheapest way that their counted states allow, which may leave a hole (h⁺) or an electron (e⁻) to the crystal. At a given Fermi level each has its own stable charge, and electrons come and go at that level. A neutral defect is the lowest of its neutral state and its charged ones with their carriers given to the crystal, at the band's edge or self-trapped. Each charge has the lowest sites, shape and spin that were found for it, so a level may join states on unlike sites. Levels are thermodynamic. Stable charges, structures and unlabelled values are HSE06's. A level at or just beyond an edge is of a localised state, and may lie inside the real gap, above all where HSE06's is too narrow. Another functional's values are for the same charges, from its own valence band, and may lie outside its own gap. They're left out where no such state was obtained in it, or its lowest isn't counted. A state isn't counted if a carrier has over 30% of its weight spread on the far half of the atoms, so shallow, hydrogen-like levels are missing, and such a donor or acceptor shows as charged across the gap. Nor is one in which the host breaks down at an extreme charge, by joining its anions with more holes than the parts bring or by further atoms leaving their sites, though most that have a milder charge's shape do count, as do most pairs with v_O at +2. Such states weren't searched in full. A state's energy is its cell's less the perfect cell's, with its electrons exchanged at the valence band's top and no reservoir for its atoms. Its nearest atoms are in Å from its middle. An atom's moment is the spin in its share of the cell, which can be a neighbour's dangling bond's. A small v is a vacancy.", "notes_with_values_in_HSE06_unless_they_name_another_method": ["Some of these results are doubtful; see the notes after them."], "band_gap_eV": {"HSE06": 5.69, "PBE0": 6.45, "r2SCAN": 4.59}, "binding_energies": {"at_fixed_charge": [{"reaction": "Mg_Hf(+1) + Y_Hf(+1) → Mg_Hf–Y_Hf(+2)", "doubt": "Undecided, since in HSE06 it would move by -1.1 eV with the rearranged states that aren't counted.", "binding_eV": {"HSE06": 0.78, "PBE0": 0.78}}, {"reaction": "Mg_Hf(+1) + Y_Hf(0) → Mg_Hf–Y_Hf(+1)", "binding_eV": {"HSE06": 0.87, "PBE0": 0.89}}, {"reaction": "Mg_Hf(+1) + Y_Hf(-1) → Mg_Hf–Y_Hf(0)", "binding_eV": {"HSE06": 0.68, "PBE0": 0.68}}, {"reaction": "Mg_Hf(0) + Y_Hf(-1) → Mg_Hf–Y_Hf(-1)", "binding_eV": {"HSE06": 0.26, "PBE0": 0.26, "r2SCAN": 0.25, "r2SCAN_in_the_large_cell": 0.24}}, {"reaction": "Mg_Hf(-2) + Y_Hf(-1) → Mg_Hf–Y_Hf(-3)", "binding_eV": {"HSE06": -0.31, "PBE0": -0.31, "r2SCAN": -0.3, "r2SCAN_in_the_large_cell": -0.32}}], "by_fermi_level_in_HSE06": [{"fermi_level": "the host's own trapped hole's", "reaction": "Mg_Hf(+2) + Y_Hf(+1) + e⁻ → Mg_Hf–Y_Hf(+2)", "doubt": "Undecided, since in HSE06 it would move by -1.4 eV with the rearranged states that aren't counted.", "binding_eV": {"HSE06": 0.73}}, {"fermi_level": "mid-gap", "reaction": "Mg_Hf(-2) + Y_Hf(-1) → Mg_Hf–Y_Hf(-3)", "binding_eV": {"HSE06": -0.31}}, {"fermi_level": "the conduction band's bottom", "reaction": "Mg_Hf(-2) + Y_Hf(-1) → Mg_Hf–Y_Hf(-3)", "binding_eV": {"HSE06": -0.31}}], "between_neutral_defects_in_HSE06": {"binding_eV": {"HSE06": 0.81}, "with_their_carriers_in_the_crystal": []}, "further_apart_in_r2SCAN": {"charge": -3, "about": "Some pairings beyond nearest neighbours, on the nearest pair's kinds of site, each relaxed once at its spin, with no search. A negative energy means that it's bound more strongly.", "pairings": [{"sites_apart_Å": 4.54, "energy_above_the_nearest_pair_eV": {"r2SCAN": -0.06}}]}}, "stable_charges_in_HSE06": [2, 1, 0, -1, -3], "charge_transition_levels": [{"transition": "(+2/+1)", "above_valence_band_eV": {"HSE06": 0.16, "PBE0": 0.52}, "below_conduction_band_in_HSE06_eV": 5.53}, {"transition": "(+1/0)", "above_valence_band_eV": {"HSE06": 0.66, "PBE0": 1.06, "r2SCAN": -0.01, "r2SCAN_in_the_large_cell": 0.0}, "below_conduction_band_in_HSE06_eV": 5.02}, {"transition": "(0/-1)", "above_valence_band_eV": {"HSE06": 1.02, "PBE0": 1.4, "r2SCAN": 0.39, "r2SCAN_in_the_large_cell": 0.4}, "below_conduction_band_in_HSE06_eV": 4.66}, {"transition": "(-1/-3)", "above_valence_band_eV": {"HSE06": 1.6, "PBE0": 1.99, "r2SCAN": 0.75, "r2SCAN_in_the_large_cell": 0.76}, "below_conduction_band_in_HSE06_eV": 4.08}], "levels_of_metastable_charges_between": [{"transition": "(-1/-2)", "above_valence_band_eV": {"HSE06": 1.96, "r2SCAN": 0.96}, "below_conduction_band_in_HSE06_eV": 3.72}, {"transition": "(-2/-3)", "above_valence_band_eV": {"HSE06": 1.25, "r2SCAN": 0.54}, "below_conduction_band_in_HSE06_eV": 4.44}], "parts_alone": {"Mg_Hf": {"stable_charges_in_HSE06": [2, 1, 0, -2], "charge_transition_levels": [{"transition": "(+2/+1)", "above_valence_band_eV": {"HSE06": 0.16, "PBE0": 0.54}, "below_conduction_band_in_HSE06_eV": 5.53}, {"transition": "(+1/0)", "above_valence_band_eV": {"HSE06": 0.61, "PBE0": 0.99}, "below_conduction_band_in_HSE06_eV": 5.08}, {"transition": "(0/-2)", "above_valence_band_eV": {"HSE06": 1.32, "PBE0": 1.7, "r2SCAN": 0.48, "r2SCAN_in_the_large_cell": 0.48}, "below_conduction_band_in_HSE06_eV": 4.37}], "levels_of_metastable_charges_between": [{"transition": "(0/-1)", "above_valence_band_eV": {"HSE06": 1.61, "PBE0": 1.99, "r2SCAN": 0.58, "r2SCAN_in_the_large_cell": 0.6}, "below_conduction_band_in_HSE06_eV": 4.08}, {"transition": "(-1/-2)", "above_valence_band_eV": {"HSE06": 1.03, "PBE0": 1.42, "r2SCAN": 0.37, "r2SCAN_in_the_large_cell": 0.36}, "below_conduction_band_in_HSE06_eV": 4.66}]}, "Y_Hf": {"stable_charges_in_HSE06": [1, 0, -1], "charge_transition_levels": [{"transition": "(+1/0)", "above_valence_band_eV": {"HSE06": 0.25, "PBE0": 0.63}, "below_conduction_band_in_HSE06_eV": 5.44}, {"transition": "(0/-1)", "above_valence_band_eV": {"HSE06": 0.47, "PBE0": 0.85}, "below_conduction_band_in_HSE06_eV": 5.22}]}}, "states": [{"method": "HSE06", "charge": 2, "stable_for_fermi_levels_eV": [0.0, 0.16], "net_spin_μB": 3, "structure": "One Mg lies 0.43 Å from a 7-fold site of Hf, with 7 O at 2.00 to 2.58 Å. One Y lies on a 7-fold site of Hf, with 7 O at 2.14 to 2.40 Å. Those two atoms are 3.71 Å apart. Of the host's other atoms, these have drawn together: O–O from 2.79 to 1.31 Å. Of the host's other atoms, these have drawn apart: Hf–O from 2.14 to 2.97 Å. Its largest moments, in μB, are 0.90 on O, 0.80 on O, 0.44 on O and 0.44 on O.", "energy_eV": {"HSE06": 25677.235}, "of_which_Kumagai_Oba_correction_eV": -0.185, "nearest_atoms": ["Mg -1.44 0.10 -1.17", "Y 1.44 -0.10 1.17", "O -1.90 -1.25 -2.58", "O -2.20 -1.32 0.14", "O 0.43 -0.77 -0.84", "O -2.59 1.40 0.00", "O -2.05 1.38 -2.71", "O 0.15 -1.67 1.84", "O 2.14 1.40 2.59", "O 2.94 -1.29 0.04", "O 2.57 -1.22 2.79", "O 0.03 1.86 -0.98", "O 2.60 1.48 -0.12", "O 0.01 1.63 0.31", "O -4.17 -1.57 -3.40"], "next_state_found": {"method": "HSE06", "higher_by_eV": {"HSE06": 0.12}, "net_spin_μB": 3, "structure": "One Mg lies 0.40 Å from a 7-fold site of Hf, with 7 O at 1.98 to 2.54 Å. One Y lies on a 7-fold site of Hf, with 7 O at 2.14 to 2.40 Å. Those two atoms are 3.69 Å apart. Of the host's other atoms, these have drawn together: O–O from 2.79 to 1.31 Å. Of the host's other atoms, these have drawn apart: Hf–O from 2.14 to 2.97 Å. Its largest moments, in μB, are 0.89 on O, 0.75 on O, 0.44 on O and 0.43 on O."}}, {"method": "HSE06", "charge": 1, "stable_for_fermi_levels_eV": [0.16, 0.66], "net_spin_μB": 2, "structure": "One Mg lies 0.41 Å from a 7-fold site of Hf, with 7 O at 1.97 to 2.55 Å. One Y lies on a 7-fold site of Hf, with 7 O at 2.14 to 2.40 Å. Those two atoms are 3.70 Å apart. Of the host's other atoms, these have drawn together: O–O from 2.79 to 1.31 Å. Of the host's other atoms, these have drawn apart: Hf–O from 2.14 to 2.97 Å. Its largest moments, in μB, are 0.89 on O, 0.44 on O and 0.43 on O.", "energy_eV": {"HSE06": 25677.392}, "of_which_Kumagai_Oba_correction_eV": -0.166, "nearest_atoms": ["Mg -1.43 0.11 -1.16", "Y 1.43 -0.11 1.16", "O -1.83 -1.24 -2.54", "O -2.21 -1.30 0.14", "O 0.44 -0.78 -0.84", "O -2.61 1.40 0.00", "O -2.10 1.36 -2.71", "O 0.14 -1.67 1.83", "O 2.12 1.40 2.58", "O 2.94 -1.30 0.04", "O 2.56 -1.23 2.79", "O 0.01 1.86 -0.98", "O 2.58 1.47 -0.13", "O 0.00 1.62 0.31"]}, {"method": "HSE06", "charge": 0, "stable_for_fermi_levels_eV": [0.66, 1.02], "net_spin_μB": 1, "structure": "One Mg lies 0.34 Å from a 7-fold site of Hf, with 7 O at 1.97 to 2.52 Å. One Y lies on a 7-fold site of Hf, with 7 O at 2.15 to 2.39 Å. Those two atoms are 3.48 Å apart. Of the host's other atoms, these have drawn together: O–O from 2.79 to 1.31 Å. Of the host's other atoms, these have drawn apart: Hf–O from 2.14 to 2.97 Å. Its largest moments, in μB, are 0.45 on O and 0.41 on O.", "energy_eV": {"HSE06": 25678.055}, "of_which_Kumagai_Oba_correction_eV": 0, "nearest_atoms": ["Mg -1.33 0.06 -1.12", "Y 1.33 -0.06 1.12", "O -1.90 -1.20 -2.52", "O 0.50 -0.69 -0.83", "O -2.30 -1.25 0.18", "O 0.04 -1.59 1.91", "O -2.16 1.41 -2.68", "O 2.94 -1.23 0.11", "O 2.03 1.46 2.60", "O -2.67 1.45 0.04", "O -0.07 1.98 -0.94", "O 2.47 -1.17 2.82", "O 2.53 1.56 -0.10", "O -0.08 1.70 0.34"], "next_state_found": {"method": "HSE06", "higher_by_eV": {"HSE06": 0.04}, "net_spin_μB": 1, "structure": "One Mg lies on a 7-fold site of Hf, with 7 O at 2.02 to 2.33 Å. One Y lies on a 7-fold site of Hf, with 7 O at 2.15 to 2.35 Å. Those two atoms are 3.52 Å apart. Of the host's other atoms, these have drawn together: Hf–O from 3.73 to 2.88 Å and O–O from 2.79 to 1.45 Å. Of the host's other atoms, these have drawn apart: Hf–O from 2.14 to 2.81 Å. Its largest moments, in μB, are 0.84 on O."}}, {"method": "HSE06", "charge": -1, "stable_for_fermi_levels_eV": [1.02, 1.6], "net_spin_μB": 0, "structure": "One Mg lies on a 7-fold site of Hf, with 7 O at 2.03 to 2.30 Å. One Y lies on a 7-fold site of Hf, with 7 O at 2.17 to 2.89 Å. Those two atoms are 3.58 Å apart. Of the host's other atoms, these have drawn together: O–O from 2.79 to 1.46 Å.", "energy_eV": {"HSE06": 25679.077}, "of_which_Kumagai_Oba_correction_eV": 0.354, "nearest_atoms": ["Mg -0.23 -1.21 1.30", "Y 0.23 1.21 -1.30", "O -0.82 -2.54 -0.12", "O 1.58 -2.14 1.67", "O 1.00 0.46 1.38", "O -1.27 -2.57 2.56", "O 1.48 -0.43 -1.97", "O 2.08 2.22 -0.83", "O -0.43 2.71 -2.75", "O -1.33 0.02 -0.25", "O 0.90 0.09 2.78", "O -0.85 2.78 -0.03", "O -1.71 0.15 2.43", "O -0.88 0.09 -2.98"], "next_state_found": {"method": "HSE06", "higher_by_eV": {"HSE06": 0.03}, "net_spin_μB": 0, "structure": "One Mg lies on a 7-fold site of Hf, with 7 O at 2.00 to 2.32 Å. One Y lies on a 7-fold site of Hf, with 7 O at 2.16 to 2.39 Å. Those two atoms are 3.32 Å apart. Of the host's other atoms, these have drawn together: Hf–O from 3.73 to 2.88 Å and O–O from 2.79 to 1.46 Å."}}, {"method": "HSE06", "charge": -2, "stable_for_fermi_levels_eV": null, "net_spin_μB": 1, "structure": "One Mg lies on a 7-fold site of Hf, with 7 O at 2.03 to 2.45 Å. One Y lies on a 7-fold site of Hf, with 7 O at 2.16 to 2.35 Å. Those two atoms are 3.63 Å apart. Its largest moments, in μB, are 0.88 on O.", "energy_eV": {"HSE06": 25681.039}, "of_which_Kumagai_Oba_correction_eV": 0.893}, {"method": "HSE06", "charge": -3, "stable_for_fermi_levels_eV": [1.6, 5.69], "net_spin_μB": 0, "structure": "One Mg lies on a 7-fold site of Hf, with 7 O at 2.02 to 2.56 Å. One Y lies on a 7-fold site of Hf, with 7 O at 2.16 to 2.36 Å. Those two atoms are 3.95 Å apart.", "energy_eV": {"HSE06": 25682.286}, "of_which_Kumagai_Oba_correction_eV": 1.612, "nearest_atoms": ["Mg -0.18 1.45 1.34", "Y 0.18 -1.45 -1.34", "O 1.53 0.40 1.58", "O 0.90 3.03 0.53", "O -1.00 0.14 -0.13", "O 0.52 2.17 3.23", "O 2.05 -0.42 -1.03", "O 1.38 -3.12 -2.10", "O -0.52 0.04 -2.84", "O -1.85 2.64 2.27", "O 0.98 -2.20 0.64", "O -1.37 -0.10 2.50", "O -1.45 -2.68 -0.30", "O -0.99 -2.59 -3.04", "O -1.49 2.68 -0.49"], "next_state_found": {"method": "HSE06", "higher_by_eV": {"HSE06": 0.05}, "net_spin_μB": 0, "structure": "One Mg lies on a 7-fold site of Hf, with 6 O at 2.00 to 2.28 Å. One Y lies on a 7-fold site of Hf, with 7 O at 2.13 to 2.40 Å. Those two atoms are 3.81 Å apart."}}], "search": {"charges_tried": [-5, -4, -3, -2, -1, 0, 1, 2], "r2SCAN_relaxations_in_the_small_cell": 482, "r2SCAN_relaxations_in_the_main_cell": 45, "HSE06_relaxations": 45}, "host_crystal": {"lattice": "relaxed in r²SCAN", "primitive_cell_Å": ["5.1140 0.0000 -0.0063", "0.0000 5.1815 0.0000", "-0.8642 0.0000 5.2243"], "atoms_Å": ["Hf 0.8923 0.2168 1.5230", "Hf 3.3574 4.9648 3.6950", "Hf 3.7896 2.8075 1.0828", "Hf 0.4602 2.3740 4.1351", "O -0.1845 3.8465 2.7241", "O 4.4343 1.3350 2.4938", "O 4.0022 1.2557 5.1060", "O 0.2476 3.9258 0.1120", "O 1.6318 0.8613 3.4243", "O 2.6180 4.3202 1.7937", "O 2.1859 3.4521 4.4058", "O 2.0639 1.7294 0.8121"], "static_permittivity_in_r2SCAN_xx_yy_zz": [19.8, 18.3, 15.0], "supercells": {"small": {"atoms": 96, "nearest_image_Å": 10.6}, "main": {"atoms": 144, "nearest_image_Å": 12.4, "matrix": [[-1, 2, -1], [1, 2, 1], [2, -1, -1]], "k_point": [0.23, -0.23, -0.208]}, "large": {"atoms": 288, "nearest_image_Å": 15.9}}}, "notes_on_the_results": {"notes_with_values_in_HSE06_unless_they_name_another_method": ["Mg_Hf–Y_Hf(+2) has more bonds between the host's anions than at -3, so its further holes may be held by the rearranged host as much as by the defect.", "Mg_Hf–Y_Hf(+1) has more bonds between the host's anions than at -3, so its further holes may be held by the rearranged host as much as by the defect.", "Mg_Hf–Y_Hf(+1) has a state in which atoms of the host have joined or left their sites to take the further holes, which isn't counted. It would lie under the less positive charges for a Fermi level below 1.03 eV. The state that is given lies 0.37 eV above it.", "Mg_Hf(+2) has more bonds between the host's anions than at -2, so its further holes may be held by the rearranged host as much as by the defect.", "Mg_Hf(+1) has more bonds between the host's anions than at -2, so its further holes may be held by the rearranged host as much as by the defect.", "Mg_Hf(+1) has a state in which atoms of the host have joined or left their sites to take the further holes, which isn't counted. It would lie under the less positive charges for a Fermi level below 0.79 eV. The state that is given lies 0.19 eV above it.", "Mg_Hf(+2) has a state in which atoms of the host have joined or left their sites to take the further holes, which isn't counted. It would lie under the less positive charges for a Fermi level below 0.81 eV. The state that is given lies 0.86 eV above it.", "Y_Hf(+1) has a state in which atoms of the host have joined or left their sites to take the further holes, which isn't counted. It would lie under the less positive charges for a Fermi level below 0.79 eV. The state that is given lies 0.87 eV above it.", "Y_Hf(+2) has a state in which atoms of the host have joined or left their sites to take the further holes, which isn't counted. It would lie under the less positive charges for a Fermi level below 0.56 eV.", "In HSE06 the host traps a hole by itself, 0.10 eV from the band's edge, so a further one that a defect holds no more than 0.05 eV deeper isn't counted."]}, "run_times": ["search of many r²SCAN relaxations, four at a time, in the small cell, 11 runs (96 atoms): 1,566 to 6,613 s each on 16 vCPUs (AMD EPYC, Intel Xeon).", "r²SCAN relaxation, in the main cell, 47 runs: 72 to 620 s each on 8 vCPUs (AMD EPYC, Intel Xeon).", "HSE06 band edges, in the primitive cell (12 atoms): 17 s on 32 vCPUs (AMD EPYC).", "r²SCAN band edges, in the primitive cell, 2 runs (12 atoms): 8 to 42 s each on 32 vCPUs (AMD EPYC).", "HSE06 relaxation, in the main cell, 46 runs: 7 to 43 s each on one H100.", "r²SCAN relaxation, in the large cell: 94 s on 32 vCPUs (AMD EPYC).", "r²SCAN relaxation, in the large cell, 4 runs: 7 to 17 s each on one H100.", "PBE0 relaxation, in the main cell, 6 runs: 6 to 16 s each on one H100.", "PBE0 band edges, in the primitive cell (12 atoms): 15 s on 32 vCPUs (AMD EPYC)."]}